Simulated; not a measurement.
{"material": "amorphous Si₅₇H₄₃ at 1.706 g/cm³", "nominal_atomic_percent": {"H": 43.0, "Si": 57.0}, "how_its_cells_were_made": "Learned potentials (NEPs) cooled 6 melts of about 144 atoms (starting temperature 2100 to 2400 K) at 4.7 to 75 K/ps, at the stated density. Of several coolings of each, the amorphous one of lowest energy was annealed by the learned potential PET-MAD. The amorphous ones were 6 from NEP89. VASP, in r²SCAN+rVV10 without spin, then relaxed each glass's atoms at 0 K. Springs hindered gas molecules from forming while it was hot. The density is an input. So fast a quench leaves far more dangling bonds than a real film has, and the composition may really crystallise or unmix.", "cells": 6, "density": {"method": "It's an input.", "g_per_cm3": 1.71}, "pressure": {"method": "The static pressure at that density, in r²SCAN+rVV10 by our DFT code.", "known_error": "It was within 1.5 GPa of VASP's in 19 films. It depends on the quench, and isn't a prediction of a deposited film's stress.", "gpa": 0.7}, "thermal_conductivity": {"method": "Calculated by the harmonic theory of Allen and Feldman, in r²SCAN+rVV10 without spin, by our plane-wave PAW DFT code. That relaxed each cell's atoms again at its volume, to 0.003 eV/Å, and found its force constants by perturbation theory, at 500 eV and the k-point (¼, ¼, ¼). They were interpolated to 4×4×4 wavevectors, with the long-ranged forces of the Born charges. Those forces are left out in cells 2, 4 and 5, and the levels there are smeared by 0.05 eV. A mode's diffusivity sums its couplings to the others by the heat flux, and we gave that sum's delta function a Gaussian's standard deviation of 1.1 meV, which is four spacings of the lower half of the modes. The modes have Bose–Einstein statistics, and the structure is frozen at every temperature. Anharmonicity, the long free paths of sound waves, any electrons' heat and a film's interfaces are left out.", "known_error": "It failed its check, and can read far too low. For 17 films of silicon nitride, silicon and carbon at room temperature, it gave a median 0.7 of the measured value, and 0.4 to 1.0 for eight in ten. It told them apart no better than one constant does. Hydrogenated silicon came out at a third of the measured value, and a bulk diamond-like carbon at under a tenth. Three carbon films read 0.8 to 1.5 at room temperature, and 0.4 to 0.9 at 100 K.", "numerical_tests": "In tests on ten networks' cells, more k-points moved the value at 300 K by 1% or less, and the Born charges' forces by up to 3%. Twice the atoms raised silicon's by 11%. VASP's force constants, with our own sum, agreed within about 1% in one cell.", "at_300_k_w_per_m_k": 0.421, "its_standard_error_over_the_cells": 0.008, "by_cell_at_300_k_w_per_m_k": {"1": 0.43, "2": 0.431, "3": 0.382, "4": 0.438, "5": 0.42, "6": 0.426}, "thermal_diffusivity_at_300_k_mm2_per_s": 0.266, "by_temperature_w_per_m_k": {"100 K": 0.264, "150 K": 0.332, "200 K": 0.375, "250 K": 0.402, "300 K": 0.421, "400 K": 0.443, "500 K": 0.455, "600 K": 0.462}, "notes_on_the_results": {"cautions": ["Cell 4: Its response to a field was very uneven, or off by over 10% by the program's estimate, so it was run again without the field."]}}, "minimum_thermal_conductivity": {"method": "Cahill and Pohl's formula, for comparison, with the speeds of sound from Voigt's averages of VASP's r²SCAN+rVV10 elastic constants. For those a learned potential proposed how the ions follow a strain.", "known_error": "For 17 films, the value at 300 K was a median 0.75 of the measured one, and 0.55 to 1.5 for eight in ten. It told them apart no better than one constant does.", "longitudinal_and_transverse_speeds_km_per_s": [5.52, 3.21], "at_300_k_w_per_m_k": 0.93, "at_high_temperature_w_per_m_k": 1.0}, "thermodynamics": {"method": "Our harmonic sums over the same r²SCAN+rVV10 modes of our DFT code, at constant volume.", "known_error": "They weren't checked against measurements. They leave out anharmonicity, expansion, the glass transition and the configurational entropy.", "heat_capacity_j_per_g_k": {"100 K": 0.354, "150 K": 0.541, "200 K": 0.703, "250 K": 0.831, "300 K": 0.928, "400 K": 1.06, "500 K": 1.15, "600 K": 1.21}, "vibrational_entropy_at_300_k_j_per_k_and_mole_of_atoms": 15.2, "zero_point_energy_mev_per_atom": 123.0}, "vibrations": {"method": "Our sums over the same harmonic r²SCAN+rVV10 modes and Allen–Feldman diffusivities of our DFT code, with the cells pooled. A participation ratio is 1 where all atoms share a mode's energy equally.", "known_error": "They weren't checked against measurements. In four cells of various glasses, VASP's wavenumbers agreed within about 5 cm⁻¹ (root mean square). So small a cell describes the lowest band poorly, and overstates a localised mode's participation ratio.", "columns": ["per cent of the modes", "their mean diffusivity in mm²/s", "per cent of the conductivity at 300 K", "their mean participation ratio at Γ", "per cent of the infrared intensity at Γ, by the Born charges of cells 1, 3 and 6"], "by_wavenumber_per_cm": {"0 to 200": [23.4, 0.489, 68.3, 0.32, 1.3], "200 to 400": [16.5, 0.225, 19.2, 0.26, 1.9], "400 to 600": [26.1, 0.09, 9.7, 0.21, 10.9], "600 to 800": [14.3, 0.066, 2.7, 0.08, 34.1], "800 to 1000": [5.3, 0.015, 0.1, 0.04, 12.0], "1000 to 1200": [0.2, 0.0, 0.0, 0.01, 0.4], "1600 to 1800": [0.2, 0.035, 0.0, 0.01, 12.9], "1800 to 2000": [0.1, 0.001, 0.0, 0.01, 1.8], "2000 to 2200": [9.9, 0.006, 0.0, 0.02, 20.0], "2200 to 2400": [4.1, 0.009, 0.0, 0.02, 4.8]}}, "dielectric_response": {"method": "Perturbation theory in r²SCAN+rVV10 by our DFT code, on a shifted 2×2×2 mesh, with the ions' part from the harmonic modes at Γ. One soft mode can dominate that part in a cell, so these are medians over cells 1, 3 and 6.", "known_error": "These weren't checked against measurements, and defect levels in a quenched cell's gap can inflate them. In 16 cells the electronic constant was a median 7% above that of a method in VASP, and the static one 11%.", "electronic_dielectric_constant": 7.89, "static_dielectric_constant": 9.2, "mean_born_charges_e": {"H": -0.52, "Si": 0.39}}, "run_times": ["r²SCAN+rVV10 relaxation, perturbation theory with a field and Allen–Feldman sums in our DFT code, 4 runs (144 atoms): 2,231 to 2,307 s each on 16 vCPUs (AMD EPYC).", "r²SCAN+rVV10 relaxation, perturbation theory and Allen–Feldman sums in our DFT code, 3 runs (144 to 145 atoms): 2,038 to 2,584 s each on 16 vCPUs (AMD EPYC)."]}